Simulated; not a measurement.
{"series": "Responses to fields and strains: AlN with n Ga on cation sites and n Y on cation sites, in a cell of 48 formula units, stress-free", "what_changes": "the number n", "about": "These values are gathered from the members' own records, and the series may have further members that aren't given here. A pair of members is compared in the methods that have both. The methods disagree on it if two put it in opposite orders, each by more than any stated margin, and it's otherwise too close to tell if one is within that margin. Signs are counted likewise. A percentage is null where the mean size is within the margin. Agreement between methods doesn't show that they're right.", "quantities": [{"quantity": "the wurtzite phase's static permittivity along c", "methods_and_checks": ["DFT, for one domain at 0 K, from structures that the learned potential PET-MAD proposed. Each functional has its own relaxations. Against measurements, the static permittivity of stress-free cells in r²SCAN+rVV10 had errors of −35 to +15% (9 values) in AlN and its alloys."], "members": [{"member": "n = 0 (Al48N48)", "r²SCAN+rVV10": 9.15, "r²SCAN": 9.17, "PBEsol": 9.79, "LDA": 9.53, "HSE06": 9.15}, {"member": "n = 2 (Al44Ga2Y2N48)", "r²SCAN+rVV10": 9.66, "r²SCAN": 9.69, "PBEsol": 10.33, "LDA": 10.06, "HSE06": 9.65}, {"member": "n = 4 (Al40Ga4Y4N48)", "r²SCAN+rVV10": 10.16, "r²SCAN": 10.2, "PBEsol": 10.86, "LDA": 10.57, "HSE06": 10.12}, {"member": "n = 6 (Al36Ga6Y6N48)", "r²SCAN+rVV10": 10.86, "r²SCAN": 10.9, "PBEsol": 11.56, "LDA": 11.27, "HSE06": 10.8}, {"member": "n = 8 (Al32Ga8Y8N48)", "r²SCAN+rVV10": 11.47, "r²SCAN": 11.52, "PBEsol": 12.23, "LDA": 11.92, "HSE06": 11.38}], "agreement": {"margin": 0.05, "all methods": {"on_each_member's_sign": {"agree": 5, "disagree": 0}, "on_each_pair's_order": {"agree": 10, "disagree": 0}}, "r²SCAN against r²SCAN+rVV10": {"on_each_member's_sign": {"agree": 5, "disagree": 0}, "on_each_pair's_order": {"agree": 10, "disagree": 0}, "mean_difference": 0.036, "mean_absolute_difference_as_percent_of_the_mean_size": 0.4, "mean_absolute_difference_in_changes_between_members_as_percent_of_their_mean_size": 1.2}, "PBEsol against r²SCAN+rVV10": {"on_each_member's_sign": {"agree": 5, "disagree": 0}, "on_each_pair's_order": {"agree": 10, "disagree": 0}, "mean_difference": 0.694, "mean_absolute_difference_as_percent_of_the_mean_size": 6.8, "mean_absolute_difference_in_changes_between_members_as_percent_of_their_mean_size": 4.6}, "LDA against r²SCAN+rVV10": {"on_each_member's_sign": {"agree": 5, "disagree": 0}, "on_each_pair's_order": {"agree": 10, "disagree": 0}, "mean_difference": 0.41, "mean_absolute_difference_as_percent_of_the_mean_size": 4.0, "mean_absolute_difference_in_changes_between_members_as_percent_of_their_mean_size": 2.6}, "HSE06 against r²SCAN+rVV10": {"on_each_member's_sign": {"agree": 5, "disagree": 0}, "on_each_pair's_order": {"agree": 10, "disagree": 0}, "mean_difference": -0.04, "mean_absolute_difference_as_percent_of_the_mean_size": 0.4, "mean_absolute_difference_in_changes_between_members_as_percent_of_their_mean_size": 3.9}}}, {"quantity": "the wurtzite phase's e33, in C/m²", "methods_and_checks": ["DFT, for one domain at 0 K, from structures that the learned potential PET-MAD proposed. Each functional has its own relaxations. Against measurements, the constants e of stress-free cells in r²SCAN+rVV10 had errors of −13 to +24% (14 values) in AlN and its alloys."], "members": [{"member": "n = 0 (Al48N48)", "r²SCAN+rVV10": 1.51, "r²SCAN": 1.46, "PBEsol": 1.59, "LDA": 1.64, "HSE06": 1.53}, {"member": "n = 2 (Al44Ga2Y2N48)", "r²SCAN+rVV10": 1.55, "r²SCAN": 1.5, "PBEsol": 1.62, "LDA": 1.69, "HSE06": 1.57}, {"member": "n = 4 (Al40Ga4Y4N48)", "r²SCAN+rVV10": 1.56, "r²SCAN": 1.51, "PBEsol": 1.63, "LDA": 1.7, "HSE06": 1.59}, {"member": "n = 6 (Al36Ga6Y6N48)", "r²SCAN+rVV10": 1.66, "r²SCAN": 1.6, "PBEsol": 1.72, "LDA": 1.79, "HSE06": 1.68}, {"member": "n = 8 (Al32Ga8Y8N48)", "r²SCAN+rVV10": 1.67, "r²SCAN": 1.62, "PBEsol": 1.76, "LDA": 1.82, "HSE06": 1.7}], "agreement": {"margin": 0.015, "all methods": {"on_each_member's_sign": {"agree": 5, "disagree": 0}, "on_each_pair's_order": {"agree": 8, "disagree": 0, "too_close_to_tell": 2}}, "r²SCAN against r²SCAN+rVV10": {"on_each_member's_sign": {"agree": 5, "disagree": 0}, "on_each_pair's_order": {"agree": 8, "disagree": 0, "too_close_to_tell": 2}, "mean_difference": -0.052, "mean_absolute_difference_as_percent_of_the_mean_size": 3.3, "mean_absolute_difference_in_changes_between_members_as_percent_of_their_mean_size": 4.7}, "PBEsol against r²SCAN+rVV10": {"on_each_member's_sign": {"agree": 5, "disagree": 0}, "on_each_pair's_order": {"agree": 8, "disagree": 0, "too_close_to_tell": 2}, "mean_difference": 0.074, "mean_absolute_difference_as_percent_of_the_mean_size": 4.7, "mean_absolute_difference_in_changes_between_members_as_percent_of_their_mean_size": 16.3}, "LDA against r²SCAN+rVV10": {"on_each_member's_sign": {"agree": 5, "disagree": 0}, "on_each_pair's_order": {"agree": 8, "disagree": 0, "too_close_to_tell": 2}, "mean_difference": 0.138, "mean_absolute_difference_as_percent_of_the_mean_size": 8.7, "mean_absolute_difference_in_changes_between_members_as_percent_of_their_mean_size": 11.6}, "HSE06 against r²SCAN+rVV10": {"on_each_member's_sign": {"agree": 5, "disagree": 0}, "on_each_pair's_order": {"agree": 8, "disagree": 0, "too_close_to_tell": 2}, "mean_difference": 0.024, "mean_absolute_difference_as_percent_of_the_mean_size": 1.5, "mean_absolute_difference_in_changes_between_members_as_percent_of_their_mean_size": 7.0}}}, {"quantity": "the wurtzite phase's d33 with its plane clamped, in pm/V", "methods_and_checks": ["DFT, for one domain at 0 K, from structures that the learned potential PET-MAD proposed. Each functional has its own relaxations. Against measurements, the constants d of stress-free cells in r²SCAN+rVV10 had errors of −22 to +28% (9 values) in AlN and its alloys."], "members": [{"member": "n = 0 (Al48N48)", "r²SCAN+rVV10": 3.92, "r²SCAN": 3.81, "PBEsol": 4.48, "LDA": 4.43, "HSE06": 4.02}, {"member": "n = 2 (Al44Ga2Y2N48)", "r²SCAN+rVV10": 4.32, "r²SCAN": 4.19, "PBEsol": 4.92, "LDA": 4.89, "HSE06": 4.44}, {"member": "n = 4 (Al40Ga4Y4N48)", "r²SCAN+rVV10": 4.67, "r²SCAN": 4.53, "PBEsol": 5.29, "LDA": 5.25, "HSE06": 4.78}, {"member": "n = 6 (Al36Ga6Y6N48)", "r²SCAN+rVV10": 5.41, "r²SCAN": 5.24, "PBEsol": 6.09, "LDA": 6.05, "HSE06": 5.54}, {"member": "n = 8 (Al32Ga8Y8N48)", "r²SCAN+rVV10": 5.67, "r²SCAN": 5.52, "PBEsol": 6.49, "LDA": 6.4, "HSE06": 5.83}], "agreement": {"margin": 0.05, "all methods": {"on_each_member's_sign": {"agree": 5, "disagree": 0}, "on_each_pair's_order": {"agree": 10, "disagree": 0}}, "r²SCAN against r²SCAN+rVV10": {"on_each_member's_sign": {"agree": 5, "disagree": 0}, "on_each_pair's_order": {"agree": 10, "disagree": 0}, "mean_difference": -0.14, "mean_absolute_difference_as_percent_of_the_mean_size": 2.9, "mean_absolute_difference_in_changes_between_members_as_percent_of_their_mean_size": 3.1}, "PBEsol against r²SCAN+rVV10": {"on_each_member's_sign": {"agree": 5, "disagree": 0}, "on_each_pair's_order": {"agree": 10, "disagree": 0}, "mean_difference": 0.656, "mean_absolute_difference_as_percent_of_the_mean_size": 13.7, "mean_absolute_difference_in_changes_between_members_as_percent_of_their_mean_size": 13.1}, "LDA against r²SCAN+rVV10": {"on_each_member's_sign": {"agree": 5, "disagree": 0}, "on_each_pair's_order": {"agree": 10, "disagree": 0}, "mean_difference": 0.606, "mean_absolute_difference_as_percent_of_the_mean_size": 12.6, "mean_absolute_difference_in_changes_between_members_as_percent_of_their_mean_size": 11.1}, "HSE06 against r²SCAN+rVV10": {"on_each_member's_sign": {"agree": 5, "disagree": 0}, "on_each_pair's_order": {"agree": 10, "disagree": 0}, "mean_difference": 0.124, "mean_absolute_difference_as_percent_of_the_mean_size": 2.6, "mean_absolute_difference_in_changes_between_members_as_percent_of_their_mean_size": 3.1}}}, {"quantity": "the wurtzite phase's thickness coupling kt², in %", "methods_and_checks": ["DFT, for one domain at 0 K, from structures that the learned potential PET-MAD proposed. Each functional has its own relaxations. Against measurements, the coupling of stress-free cells in r²SCAN+rVV10 had errors of −4 to +94% (7 values) in AlN and its alloys."], "members": [{"member": "n = 0 (Al48N48)", "r²SCAN+rVV10": 6.8, "r²SCAN": 6.4, "PBEsol": 7.6, "LDA": 7.9, "HSE06": 7.1}, {"member": "n = 2 (Al44Ga2Y2N48)", "r²SCAN+rVV10": 7.2, "r²SCAN": 6.8, "PBEsol": 8.0, "LDA": 8.5, "HSE06": 7.6}, {"member": "n = 4 (Al40Ga4Y4N48)", "r²SCAN+rVV10": 7.5, "r²SCAN": 7.0, "PBEsol": 8.2, "LDA": 8.7, "HSE06": 7.8}, {"member": "n = 6 (Al36Ga6Y6N48)", "r²SCAN+rVV10": 8.5, "r²SCAN": 8.0, "PBEsol": 9.3, "LDA": 9.8, "HSE06": 8.9}, {"member": "n = 8 (Al32Ga8Y8N48)", "r²SCAN+rVV10": 8.5, "r²SCAN": 8.1, "PBEsol": 9.5, "LDA": 9.9, "HSE06": 8.9}], "agreement": {"margin": 0.15, "all methods": {"on_each_member's_sign": {"agree": 5, "disagree": 0}, "on_each_pair's_order": {"agree": 9, "disagree": 0, "too_close_to_tell": 1}}, "r²SCAN against r²SCAN+rVV10": {"on_each_member's_sign": {"agree": 5, "disagree": 0}, "on_each_pair's_order": {"agree": 9, "disagree": 0, "too_close_to_tell": 1}, "mean_difference": -0.44, "mean_absolute_difference_as_percent_of_the_mean_size": 5.7, "mean_absolute_difference_in_changes_between_members_as_percent_of_their_mean_size": 6.4}, "PBEsol against r²SCAN+rVV10": {"on_each_member's_sign": {"agree": 5, "disagree": 0}, "on_each_pair's_order": {"agree": 9, "disagree": 0, "too_close_to_tell": 1}, "mean_difference": 0.82, "mean_absolute_difference_as_percent_of_the_mean_size": 10.6, "mean_absolute_difference_in_changes_between_members_as_percent_of_their_mean_size": 12.8}, "LDA against r²SCAN+rVV10": {"on_each_member's_sign": {"agree": 5, "disagree": 0}, "on_each_pair's_order": {"agree": 9, "disagree": 0, "too_close_to_tell": 1}, "mean_difference": 1.26, "mean_absolute_difference_as_percent_of_the_mean_size": 16.4, "mean_absolute_difference_in_changes_between_members_as_percent_of_their_mean_size": 14.9}, "HSE06 against r²SCAN+rVV10": {"on_each_member's_sign": {"agree": 5, "disagree": 0}, "on_each_pair's_order": {"agree": 9, "disagree": 0, "too_close_to_tell": 1}, "mean_difference": 0.36, "mean_absolute_difference_as_percent_of_the_mean_size": 4.7, "mean_absolute_difference_in_changes_between_members_as_percent_of_their_mean_size": 6.4}}}, {"quantity": "the wurtzite phase's C33, in GPa", "methods_and_checks": ["DFT, for one domain at 0 K, from structures that the learned potential PET-MAD proposed. Each functional has its own relaxations. Against measurements, the stiffness of stress-free cells in r²SCAN+rVV10 had errors of −16 to +14% (19 values) in AlN and its alloys."], "members": [{"member": "n = 0 (Al48N48)", "r²SCAN+rVV10": 384.0, "r²SCAN": 384.0, "PBEsol": 354.0, "LDA": 371.0, "HSE06": 381.0}, {"member": "n = 2 (Al44Ga2Y2N48)", "r²SCAN+rVV10": 358.0, "r²SCAN": 358.0, "PBEsol": 329.0, "LDA": 345.0, "HSE06": 354.0}, {"member": "n = 4 (Al40Ga4Y4N48)", "r²SCAN+rVV10": 335.0, "r²SCAN": 334.0, "PBEsol": 309.0, "LDA": 324.0, "HSE06": 331.0}, {"member": "n = 6 (Al36Ga6Y6N48)", "r²SCAN+rVV10": 306.0, "r²SCAN": 306.0, "PBEsol": 283.0, "LDA": 296.0, "HSE06": 303.0}, {"member": "n = 8 (Al32Ga8Y8N48)", "r²SCAN+rVV10": 294.0, "r²SCAN": 293.0, "PBEsol": 271.0, "LDA": 284.0, "HSE06": 291.0}], "agreement": {"margin": 1.5, "all methods": {"on_each_member's_sign": {"agree": 5, "disagree": 0}, "on_each_pair's_order": {"agree": 10, "disagree": 0}}, "r²SCAN against r²SCAN+rVV10": {"on_each_member's_sign": {"agree": 5, "disagree": 0}, "on_each_pair's_order": {"agree": 10, "disagree": 0}, "mean_difference": -0.4, "mean_absolute_difference_as_percent_of_the_mean_size": 0.1, "mean_absolute_difference_in_changes_between_members_as_percent_of_their_mean_size": 1.3}, "PBEsol against r²SCAN+rVV10": {"on_each_member's_sign": {"agree": 5, "disagree": 0}, "on_each_pair's_order": {"agree": 10, "disagree": 0}, "mean_difference": -26.2, "mean_absolute_difference_as_percent_of_the_mean_size": 7.8, "mean_absolute_difference_in_changes_between_members_as_percent_of_their_mean_size": 8.6}, "LDA against r²SCAN+rVV10": {"on_each_member's_sign": {"agree": 5, "disagree": 0}, "on_each_pair's_order": {"agree": 10, "disagree": 0}, "mean_difference": -11.4, "mean_absolute_difference_as_percent_of_the_mean_size": 3.4, "mean_absolute_difference_in_changes_between_members_as_percent_of_their_mean_size": 3.9}, "HSE06 against r²SCAN+rVV10": {"on_each_member's_sign": {"agree": 5, "disagree": 0}, "on_each_pair's_order": {"agree": 10, "disagree": 0}, "mean_difference": -3.4, "mean_absolute_difference_as_percent_of_the_mean_size": 1.0, "mean_absolute_difference_in_changes_between_members_as_percent_of_their_mean_size": 1.3}}}]}